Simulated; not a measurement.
{"formula": "CsKCo2Cl8", "space_group": "P-1", "property": "magnetic ordering temperature, exchange couplings and magnons", "method": {"name": "r²SCAN+U+rVV10 (U = 2.3 eV on Co) fit to collinear orders' energies, with a classical Monte Carlo", "program": "The DFT code and UppASD 6.0.2", "known_error": "On oxides and fluorides with a U it was mostly too low, and came within a quarter of the measured ordering temperature for 7 of 9 in our first test but only 1 of 11 in a second, where it gave 0.1 to 2 times the measured one, and it was far too high for a ferromagnetic iodide."}, "notes": ["The couplings are from the energies of collinear orders, with the relaxed crystal held. 22 runs were made, in cells of up to 48 atoms. The k-meshes have 8 to 18 points.", "The magnons are from linear spin-wave theory without anisotropy.", "The Curie–Weiss temperature is much rougher than an ordering temperature, and can have the wrong sign where couplings compete.", "A coupling's neighbours are the number of such pairs that an atom of its first site has, on average.", "With the same couplings, quantum spins S would have mean-field and Curie–Weiss temperatures (S + 1)/S times as large as these classical ones.", "With a U the couplings and magnons may still be too strong. Classical spins order too low, which can hide that in the temperature.", "The remaining notes are on the crystal's structure and ground state.", "In our tests on five chlorides and bromides, the gap in r²SCAN with a U was up to 1.5 eV too narrow.", "r²SCAN+U+rVV10 can choose the wrong magnetic order, or give one to a crystal that really has none.", "With a U, an order of the d orbitals can distort a crystal far more than it really does."], "values": {"neel_temperature_K": 9.4, "mean_field_temperature_K": 14, "curie_weiss_temperature_K": -14, "model_keeps_the_order": true, "magnon_bandwidth_meV": 2.2, "fastest_magnon_speed_km_per_s": 1.5, "slowest_magnon_speed_km_per_s": 0.59, "mean_spins_with_what_they_induce_μB": {"Co": 4.0}, "chief_couplings": [{"pair": "Co–Co", "distance_Å": 5.74, "neighbours": 1, "spins": "parallel", "J_meV": 0.08}, {"pair": "Co–Co", "distance_Å": 5.76, "neighbours": 1, "spins": "parallel", "J_meV": 0.12}, {"pair": "Co–Co", "distance_Å": 5.84, "neighbours": 1, "spins": "opposed", "J_meV": -0.2}, {"pair": "Co–Co", "distance_Å": 6.28, "neighbours": 1, "spins": "parallel", "J_meV": 0.12}, {"pair": "Co–Co", "distance_Å": 6.28, "neighbours": 1, "spins": "opposed", "J_meV": -0.08}, {"pair": "Co–Co", "distance_Å": 6.28, "neighbours": 1, "spins": "parallel", "J_meV": 0.08}, {"pair": "Co–Co", "distance_Å": 6.57, "neighbours": 2, "spins": "opposed", "J_meV": -0.67}, {"pair": "Co–Co", "distance_Å": 6.63, "neighbours": 2, "spins": "parallel", "J_meV": -0.25}, {"pair": "Co–Co", "distance_Å": 6.71, "neighbours": 2, "spins": "opposed", "J_meV": -0.9}, {"pair": "Co–Co", "distance_Å": 8.72, "neighbours": 1, "spins": "opposed", "J_meV": -0.09}, {"pair": "Co–Co", "distance_Å": 8.72, "neighbours": 1, "spins": "opposed", "J_meV": -0.06}, {"pair": "Co–Co", "distance_Å": 9.03, "neighbours": 1, "spins": "opposed", "J_meV": -0.05}]}, "structure": {"cell": {"a": 6.569, "b": 6.634, "c": 10.027, "alpha": 89.94, "beta": 70.88, "gamma": 61.09}, "sites": [["Cs", "1a", 0, 0, 0], ["K", "1g", 0, 0.5, 0.5], ["Co", "2i", 0.4929, 0.2526, 0.7675], ["Cl", "2i", 0.1182, 0.8331, 0.3133], ["Cl", "2i", 0.2641, 0.5602, 0.6928], ["Cl", "2i", 0.3276, 0.3371, 0.0011], ["Cl", "2i", 0.4984, 0.9446, 0.6871]], "relaxed_in": "r²SCAN+U+rVV10 (U = 2.3 eV on Co)", "starting_structure": "a calculated one from the Alexandria database"}, "ground_state": {"method": "r²SCAN+U+rVV10", "program": "dft", "energy_above_hull_meV_per_atom": 82, "magnetic_order": "antiferromagnetic"}, "notes_on_the_results": {"notes": ["They are fitted to E = −Σ J e·e over pairs of unit vectors, so a positive J favours parallel spins. There are 13 couplings, out to 9.1 Å, which take in those of longer bonds. Of the couplings, 1 is too small to tell from none, and taken as none. The fit has no separate term for one bond within that reach, at 8.96 Å, so its coupling is either missing or taken in by others. The fit misses the energies by 0.01 meV per spin, where those energies span 3.6 meV per spin.", "All of one atom's couplings add up to: Co +3.53 meV. In such a sum each counts as positive where it favours this order. In the model, parallel spins lie 3.6 meV per spin above this order, with the structure held.", "In the model this order is stable against every small turn, so no spiral, canting or other order lies lower.", "The remaining notes are on the crystal's structure and ground state.", "The crystal's relaxation began in space group R-3 with 12 atoms in the primitive cell, and didn't keep that symmetry."]}, "run_times": {"this_property": ["r²SCAN+U+rVV10 single point, 22 runs (spin-polarised): from 13 s to 60 s (both of those: 48 atoms, 8 k-points) on 16 vCPUs, summing to 13 min.", "UppASD, classical Heisenberg Monte Carlo temperature scan with the model's ground state and spin waves (4 spins and 30 couplings per cell, supercells of some thousands of spins): 24 s on 16 vCPUs (AMD EPYC).", "Together these used 3.6 vCPU-hours."]}}